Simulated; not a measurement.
{"step": "dmbd* → CH3C(CH)C(CH2)CH3* + H*", "abbreviations": {"dmbd": "2,3-dimethylbutadiene, C6H10"}, "face": "CsCl-type RuSi(110)", "about": "Part of a network of reactions for the thermal atomic layer deposition of RuSi on itself. The slab was cut from the crystal at rev-vdW-DF2's lattice (a = 2.931 Å), and is 6.3 Å thick, with its lowest 50% of atoms held and Ru and Si outermost. In rev-vdW-DF2 it had the lowest surface energy of 8 endings of 5 low-index faces that aren't polar, each in its smallest cell, at chemical potentials midway between those of the film's equilibria with its two neighbouring solids. In rev-vdW-DF2's tests of this slab with Cl, CO and an adatom, a finer k-mesh than the energies' moved an energy of adsorption by up to 0.03 eV (1.5%), a wider cell (where the site was the same) by 0.02 eV (1.1%), and more held layers by 0.04 eV (2.2%), where the percentages are of those energies' mean size. The film is taken to be this form of the crystal, though it may grow in another, or be amorphous.", "method": "Plane-wave PAW DFT in our DFT code. rev-vdW-DF2 made the structures and vibrations, from starts that learned potentials proposed, and r²SCAN+rVV10, optB88-vdW and RPBE are single points on those structures. optB88-vdW is close kin to rev-vdW-DF2, so their agreement shows little, and RPBE has no dispersion, so it binds large fragments too weakly. A star marks what is adsorbed. Each fragment is alone in its cell on a clean face, where a film that grows is crowded and rough. Energies are electronic, with no zero-point energy unless they say so. The slab is Ru32Si32, with its lowest 32 atoms held, in a cell of 0.97 nm² by 25 Å, with a dipole correction. Its k-mesh is 2×2 shifted for structures and 3×3 for energies, which are extrapolated from a Gaussian smearing of 0.2 eV. Each energy had a search for lower electronic states. rev-vdW-DF2's also tested for a magnet, and the other methods have spin only where it found one. Wavenumbers are with the slab held still, so by the reduced mass the stretch of a bond to one of its atoms is too low, by up to about half where that atom is much the lighter. Reactants and products are each at their lowest found, and apart, from runs that aren't among those timed here. Free molecules and solids were relaxed in rev-vdW-DF2 too, in cells and meshes of their own, and each method has one cutoff for them and the slab. Atoms count as bonded within 1.22 times the sum of their covalent radii plus 0.1 Å, and hollows of different stacking aren't told apart.", "search": "The learned potential PET-MAD began 18 scans and 40 guesses with the bonds half made, and refined the lowest, which it also tried at 24 other places. Another learned potential climbed from 32 copies of the lowest tops. DFT tried 4 of the lowest paths, and a lower one may exist. Moves between sites and conformers are taken to be faster than the step. One calculator jumped between all these structures, which is the likely cause of any warning on its trajectory's energy.", "known_errors": ["Against 15 barriers of small molecules on Ru, Rh, Ir and NiAl, derived from measurements (three are those of functionals that match molecular beams, one of them RPBE), the mean absolute error was 0.41 eV (46% of the mean size) in rev-vdW-DF2, 0.50 (55%) in r²SCAN+rVV10, 0.35 (39%) in optB88-vdW and 0.16 (18%) in RPBE. On average rev-vdW-DF2 put the 7 from the gas 0.56 eV (77%) too low, the 5 splittings on the surface 0.29 eV (31%) too low and the 3 recombinations 0.28 eV (22%) too high. In rev-vdW-DF2, 29 differences between them of over 0.2 eV (0.87 on average) were 58% off, and 86% had the right sign. So rev-vdW-DF2 missed our pass mark (0.2 eV and 25%, with differences under 50% off and 85% right in sign). RPBE met it. Trends between faces are barely tested. No measured case had a halogen, a precursor or a large ligand, or was on Mo or a silicide.", "A random 162 steps were searched again on PET-MAD alone, about three times as hard and from another seed. In rev-vdW-DF2 its top was over 0.1 eV lower (about 14% of a typical barrier) in 24, and that much higher in 11. Only 10 of the lower ones were converged saddles that lead to the products, and those were at most 0.5 eV lower.", "As a test of the program alone, VASP made r²SCAN+rVV10 single points on the same structures for 1099 steps of smaller fragments without spin. Its barriers differed from our DFT code's by a mean 0.004 eV (0.6% of their mean size), and by at most 0.03."], "outcome": "The top is a saddle that was converged on DFT's forces, with a negative curvature along its mode. DFT relaxations from its two sides gave the structures before and after it. Those could stop at 0.05 eV/Å, so either may be a shelf and no true minimum.", "top_above_the_reactants_eV": {"rev-vdW-DF2": 1.22, "r²SCAN+rVV10": 1.27, "optB88-vdW": 1.29, "RPBE": 1.36, "range": "0.14 eV, 11% of their mean size (0.07 eV without RPBE)"}, "top_above_the_free_molecule_eV": {"rev-vdW-DF2": -0.3, "r²SCAN+rVV10": -0.36, "optB88-vdW": -0.12, "RPBE": 1.46, "range": "1.82 eV, 325% of their mean size (0.24 eV without RPBE)", "signs": "differ, but only by RPBE's"}, "reaction_energy_eV": {"rev-vdW-DF2": 0.41, "r²SCAN+rVV10": 0.42, "optB88-vdW": 0.44, "RPBE": 0.47, "range": "0.06 eV, 14% of their mean size (0.03 eV without RPBE)", "signs": "agree"}, "rates": {"about": "By transition-state theory, at kT/h over the highest in free energy of the top and the two sides, with no tunnelling, diffusion or count of equivalent paths. Where two fragments meet, a constant is per site, and is to be multiplied by both coverages. The adsorbate's atoms vibrate harmonically on a rigid slab, with imaginary modes and those under 50 cm⁻¹ raised to that, which understates the entropy of what is loosely bound.", "°C": [200, 300, 400], "forward": {"rev-vdW-DF2_zero_point_change_to_the_top_eV": -0.18, "rev-vdW-DF2_prefactor_over_the_top_at_300_°C_per_s": "4.5e+12", "log10_rate_constant_per_s": {"rev-vdW-DF2": [1.5, 3.5, 4.9], "r²SCAN+rVV10": [1.0, 3.0, 4.5], "optB88-vdW": [0.7, 2.9, 4.4], "RPBE": [0.0, 2.3, 3.9], "range": [1.5, 1.2, 1.0], "range_without_RPBE": [0.8, 0.6, 0.5]}}, "backward": {"rev-vdW-DF2_zero_point_change_to_the_top_eV": -0.04, "rev-vdW-DF2_prefactor_over_the_top_at_300_°C_per_s": "4.3e+12", "log10_rate_constant_per_s": {"rev-vdW-DF2": [4.4, 5.9, 6.9], "r²SCAN+rVV10": [3.9, 5.4, 6.5], "optB88-vdW": [3.9, 5.4, 6.5], "RPBE": [3.5, 5.1, 6.3], "range": [0.9, 0.8, 0.6], "range_without_RPBE": [0.5, 0.5, 0.4]}}, "from_the_gas": {"about": "Of an ideal gas that is trapped at every collision, and then either leaves or takes this step, on 15 sites a nm².", "collisions_per_site_and_s_at_10_Pa": [8900.0, 8100.0, 7500.0], "log10_chance_per_collision": {"rev-vdW-DF2": [-1.8, -2.5, -3.0], "r²SCAN+rVV10": [-1.2, -1.9, -2.5], "optB88-vdW": [-3.7, -4.1, -4.3], "RPBE": [-20.5, -18.0, -16.1], "range": [19.3, 16.1, 13.6], "range_without_RPBE": [2.5, 2.2, 1.8]}}}, "in_rev-vdW-DF2": {"apart": {"dmbd*": "C to 1 Ru (×4)", "CH3C(CH)C(CH2)CH3*": "C to 1 Ru and 1 Si; C to 1 Ru (×3)", "H*": "H to 1 Ru"}, "along_the_path": {"before": {"eV_against_the_top_on_the_structures_mesh": -0.78, "parting_C1–H2_Å": 1.12, "bonded": "C to 1 Si; C to 1 Ru (×3)"}, "top": {"eV_against_the_top_on_the_structures_mesh": 0.0, "parting_C1–H2_Å": 1.78, "bonded": "C to 1 Ru and 1 Si; H to 1 Ru; C to 1 Ru (×3)"}, "after": {"eV_against_the_top_on_the_structures_mesh": -0.18, "parting_C1–H2_Å": 2.53, "bonded": "C to 1 Ru and 1 Si; H to 1 Ru; C to 1 Ru (×3)"}}, "at_the_top": {"bonds_to_the_slab_Å": {"C1–Si(s)": [1.86], "C1–Ru(s)": [2.31], "H2–Ru(s)": [1.64], "C4–Ru(s)": [2.43], "C9–Ru(s)": [2.34], "C10–Ru(s)": [2.2]}, "own_bonds_Å": {"C1–C4": 1.51, "C4–C5": 1.52, "C4–C9": 1.44, "C9–C10": 1.49, "C9–C13": 1.52}, "bader_charge_e": -1.04, "bader_charges_e": {"C1": -0.78, "C4": -0.1, "C5": 0.02, "C9": -0.08, "C10": -0.16, "C13": 0.03}, "work_function_eV": {"clean": 5.14, "with_it": 4.31}, "d_band_centre_of_the_bonded_atoms_when_clean_eV": -1.33, "largest_move_of_a_slab_atom_Å": 0.19, "wavenumbers_cm-1": "721i 108 125 156 197 236 242 264 288 358 379 434 474 482 536 577 627 676 717 864 912 955 979 992 1000 1013 1103 1114 1122 1213 1340 1347 1358 1413 1416 1419 1436 1445 1880 2901 2903 2966 2970 2977 2983 3019 3028 3031", "structure_Å": "C1 0.00 0.00 1.53; H2 -0.60 1.67 1.63; H3 -0.73 -0.22 2.32; C4 1.44 -0.08 1.98; C5 1.97 1.04 2.85; H6 3.06 1.10 2.88; H7 1.61 0.87 3.89; H8 1.58 2.02 2.53; C9 1.97 -1.40 2.18; C10 1.09 -2.61 2.06; H11 1.54 -3.47 2.56; H12 0.08 -2.44 2.44; C13 3.18 -1.60 3.08; H14 3.65 -2.57 2.89; H15 2.84 -1.59 4.13; H16 3.94 -0.82 2.95; Si(s) -0.08 -0.98 -0.06; Ru(s) -0.80 1.55 0.00; Ru(s) 2.61 -0.85 0.00; Ru(s) 0.94 -3.23 -0.05"}}, "notes": ["No barrier was sought between the gas and its adsorbed state."], "run_times": ["a search for a fragment's poses with the learned potential PET-MAD (80 atoms): 522 s on 16 vCPUs (Intel Xeon).", "a search for a step's saddles with the learned potential PET-MAD (80 atoms): 283 s on 16 vCPUs (Intel Xeon).", "rev-vdW-DF2 search for a saddle and its ends in our DFT code, with the learned potential PET-MAD choosing the steps, 2 runs (80 atoms): 413 to 812 s each on 16 vCPUs (AMD EPYC, Intel Xeon).", "rev-vdW-DF2 relaxation of a slab in our DFT code (64 atoms): 22 s on 16 vCPUs (AMD EPYC).", "rev-vdW-DF2 single point on a slab in our DFT code, with a search for lower electronic states, 3 runs (64 to 80 atoms): 13 to 319 s each on 16 vCPUs (AMD EPYC, Intel Xeon).", "r²SCAN+rVV10 single point on a slab in our DFT code, with a search for lower electronic states, 2 runs (64 to 80 atoms): 79 to 177 s each on 16 vCPUs (AMD EPYC).", "optB88-vdW single point on a slab in our DFT code, with a search for lower electronic states, 2 runs (64 to 80 atoms): 22 to 197 s each on 16 vCPUs (AMD EPYC, Intel Xeon).", "RPBE single point on a slab in our DFT code, with a search for lower electronic states, 2 runs (64 to 80 atoms): 19 to 40 s each on 16 vCPUs (AMD EPYC, Intel Xeon).", "searches for saddles and their ends with a learned potential, and not DFT (80 atoms): 6 s on one shared H100.", "rev-vdW-DF2 force constants of an adsorbate by finite differences in our DFT code, 3 runs (80 atoms): 277 to 451 s each on 16 vCPUs (AMD EPYC, Intel Xeon)."]}